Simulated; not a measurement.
{"capacitor": "A film of tetragonal (P4mm) PbTiO₃ (001), 17 cation planes thick, ending in TiO₂, at the polar bulk's lattice, on SrO-ended SrRuO₃(001) and under Pt(001)", "model": "It's a periodic stack at 0 K, which starts as one domain with abrupt, coherent interfaces, though the search may move their outermost anions. The two electrodes' slabs touch across the cell's boundary, which shorts the capacitor. The cell's area is 15.0 Å², each plane has 1 of the film's cations, and the electrodes are strained onto it. All but three planes at each face of the film move sideways as one, so in its middle the octahedra can't tilt, nor the film polarise in its plane. Each electrode is centred on the fourfold axis of a simple perovskite's cell, and the stack is held to whatever symmetry it has.", "method": "Plane-wave PAW DFT in VASP 6.6.1 at 520 eV, with 6 irreducible k-points, Gaussian smearing of 0.15 eV and no spin. For each face the learned potential PET-MAD proposed structures, from the registries that keep a simple perovskite's fourfold axis, at one orientation of the electrode. PET-MAD alone chose the two electrodes' registry on each other. The whole stack's atoms and its third cell vector were then relaxed in r²SCAN+rVV10, with PET-MAD proposing the steps. Every other method is a single point on that structure. A barrier is the distance from the Fermi level to the film's band edge, extrapolated to its outermost cations along the straight line of the electrostatic potential at its middle's atoms, whose slope is the field. In a polar (001) fluorite that line is fitted with a tail from each face, which falls to 31% a plane, so its field is the one that the middle would have without the faces' distortions. r²SCAN+rVV10's edges are those of a crystal that repeats the film's middle, on a Γ-centred mesh and without spin–orbit coupling. Each other method's edges are those, moved by its difference from r²SCAN+rVV10 in the bulk. r²SCAN+rVV10, PBEsol, LDA and RPBE, whose gaps are too small, are each self-consistent in the whole stack, as is TASK, whose gap is wider. The values with HSE06's edges keep r²SCAN+rVV10's potential and Fermi level in the stack. HSE06's shift of the bulk's edges is calculated with the PAW file Pb_d, and everything else with Pb_d_GW. The polarisation is the Berry phase of the crystal that repeats the middle, and the displacement field adds the electrons' response to the film's field, by PBEsol's optical permittivity. A layer's offset is null where it lacks a fifth or more of the bulk's anions. A contact is a pair within 1.2 times the sum of its covalent radii, and isn't a bond where anions lie between two metals.", "known_errors": "These ideal interfaces miss our marks against measured ones, which are rough, oxidised and full of defects. Our 52 barriers with HSE06's edges are a mean of 0.6 eV (28%) off, counting three that we couldn't calculate as wholly wrong, and their changes between electrodes 0.47 eV (94%), with 71% of signs right. In GaN the Fermi level always came out too near the valence band, by up to 1.2 eV. In our own tests, HSE06 in the whole stack differed from its edges alone by a mean of 0.15 eV, and by up to 0.7 (25%). An electrode twice as thick moved two stacks' barriers by up to 0.07 eV (3%), and Quantum ESPRESSO matched VASP's PBEsol barriers to a mean of 0.01 eV (under 1%). The barriers' changes on switching also miss our mark. Eight are a mean of 0.7 eV (130%) from measured ones, which is worse than guessing no change. SrRuO₃'s screening length on BaTiO₃ is 2.1 and 3.4 times two measured ones. An electrode twice as thick moved two stacks' changes by 0.05 eV (14 and 10%). Faces of nearly the same energy can have very different barriers, and the search can miss a lower one. Between HfO₂, Hf₀.₅Zr₀.₅O₂ and ZrO₂ on one electrode, beyond the usual shift between those films, 30% of the barriers differed by over 0.25 eV (14% of their mean), and the worst by 2.5 eV, which can reverse the change on switching. So such a difference may come from the face that was found, and not from the film or electrode.", "numerical_checks": {"polarised_upwards": "The relaxation took 38 DFT points, and left a largest force of 0.031 eV/Å. A single point with spin ended with moments of up to 1.60 µB, on Ru, and an energy 0.792 eV a cell lower. A finer k-mesh moves PBEsol's barriers by up to 0.086 eV (5.1% of its gap), and the voltage across the film from 0.897 to 0.829 V (by 8%). Spin moves r²SCAN+rVV10's barriers by up to 0.018 eV (0.9% of its gap), and the voltage across the film from 1.067 to 1.074 V (by 1%).", "polarised_downwards": "The relaxation took 20 DFT points, and left a largest force of 0.038 eV/Å. A single point with spin ended with moments of up to 1.61 µB, on Ru, and an energy 0.791 eV a cell lower. A finer k-mesh moves PBEsol's barriers by up to 0.084 eV (5.0% of its gap), and the voltage across the film from 0.877 to 0.818 V (by 7%). Spin moves r²SCAN+rVV10's barriers by up to 0.005 eV (0.3% of its gap), and the voltage across the film from 1.045 to 1.048 V (by 0%)."}, "doubts": ["Some of these results are doubtful; see the notes after them."], "the_film's_bulk": {"lattice": "stress-free", "atoms_in_its_cell": 5, "that_cell's_r²SCAN+rVV10_edges_A": [3.879, 3.879, 4.179], "angles_deg": [90.0, 90.0, 90.0], "gaps_eV": {"r²SCAN+rVV10": 2.04, "PBEsol": 1.7, "LDA": 1.64, "RPBE": 1.78, "TASK": 2.55, "HSE06": 2.94}, "the_polar_phase's_r²SCAN+rVV10_polarisation_across_the_film_uC_per_cm2": 91.8, "its_PBEsol_optical_permittivity": 6.77}, "the_bottom_electrode": {"crystal": "cubic perovskite SrRuO₃", "face": "SrO-ended SrRuO₃(001)", "r²SCAN+rVV10_bulk_a_b_c_A": [3.919, 3.919, 3.919], "principal_strains_to_fit_the_film_percent": [-1.0, -1.0], "atomic_planes": 7, "atoms_in_its_first_plane": {"Sr": 1, "O": 1}}, "the_top_electrode": {"crystal": "fcc Pt", "face": "Pt(001)", "r²SCAN+rVV10_bulk_a_b_c_A": [3.935, 3.935, 3.935], "principal_strains_to_fit_the_film_percent": [-1.4, -1.4], "atomic_planes": 5, "atoms_in_its_first_plane": {"Pt": 2}}, "polarised_upwards": {"outcome": "Its polarisation reversed.", "between_the_outermost_cation_planes_A": 32.64, "barriers_at_the_bottom_and_top_eV": {"HSE06's edges on r²SCAN+rVV10's line-up": {"for_electrons": [1.26], "for_holes": [1.63]}, "r²SCAN+rVV10": {"for_electrons": [-0.33, 0.74], "for_holes": [2.32, 1.25]}, "PBEsol": {"for_electrons": [-0.31, 0.58], "for_holes": [1.96, 1.06]}, "LDA": {"for_electrons": [-0.31, 0.54], "for_holes": [1.9, 1.05]}, "RPBE": {"for_electrons": [-0.31, 0.62], "for_holes": [2.04, 1.11]}, "TASK": {"for_electrons": [-0.35, 0.94], "for_holes": [2.85, 1.56]}, "PBEsol_on_a_finer_k-mesh": {"for_electrons": [-0.23, 0.6], "for_holes": [1.87, 1.05]}, "r²SCAN+rVV10_with_spin": {"for_electrons": [-0.32, 0.76], "for_holes": [2.31, 1.24]}}, "r²SCAN+rVV10_in_the_middle": {"upward_polarisation_of_its_structure_at_no_field_uC_per_cm2": -73.2, "upward_displacement_field_uC_per_cm2": -71.2, "strain_across_the_film_percent": -2.2}, "r²SCAN+rVV10_cation_planes_from_the_bottom": {"height_A": [0.0, 1.92, 4.06, 5.99, 8.13, 10.07, 12.22, 14.16, 16.31, 18.25, 20.4, 22.34, 24.48, 26.42, 28.56, 30.52, 32.64], "cations'_offset_above_their_layer's_anions_A": [-0.2, -0.31, -0.25, -0.34, -0.27, -0.34, -0.27, -0.34, -0.27, -0.34, -0.27, -0.34, -0.27, -0.34, -0.27, -0.32, -0.22], "that_offset_in_the_bulk_A": [0.34, 0.47, 0.34, 0.47, 0.34, 0.47, 0.34, 0.47, 0.34, 0.47, 0.34, 0.47, 0.34, 0.47, 0.34, 0.47, 0.34], "states_at_the_Fermi_level_per_eV_and_cation": [0.33, 0.005, 0.39, 0.0032, 0.12, 0.0011, 0.0083, 0.00015, 0.00013, 1.7e-05, 8.1e-06, 8.3e-06, 9.4e-05, 0.00012, 0.0028, 0.0055, 0.055], "cations'_mean_Bader_charge_e": [2.27, 1.43, 2.29, 1.43, 2.3, 1.43, 2.3, 1.43, 2.3, 1.43, 2.3, 1.43, 2.3, 1.43, 2.3, 1.44, 2.23]}, "r²SCAN+rVV10_interfaces": {"bottom": {"outermost_cations_to_the_electrode's_first_plane_A": 1.94, "that_plane's_buckling_A": 0.29, "outermost_non-metals'_heights_beyond_those_cations_A": {"O": [-0.2, -0.2]}, "contacts_from_the_film_to_the_electrode": [{"pair": "Ti–O", "per_nm2": 6.6, "shortest_and_mean_A": [1.8, 1.8]}, {"pair": "O–Sr", "per_nm2": 26.6, "shortest_and_mean_A": [3.0, 3.0]}, {"pair": "Ti–Sr", "per_nm2": 26.6, "shortest_and_mean_A": [3.44, 3.44]}, {"pair": "Pb–Sr", "per_nm2": 6.6, "shortest_and_mean_A": [4.01, 4.01]}], "the_film_is_reconstructed_here": "Its atoms under the outermost cations lie up to 0.6 Å from the bulk's sites.", "Bader_charge_of_the_electrode's_nearer_half_e_per_nm2": -0.18, "outermost_non-metals'_mean_Bader_charges_e": {"O": -1.29}, "search": "Of 2 structures relaxed on PET-MAD, no other was distinct and low enough to try in DFT."}, "top": {"outermost_cations_to_the_electrode's_first_plane_A": 2.3, "that_plane's_buckling_A": 0.0, "outermost_non-metals'_heights_beyond_those_cations_A": {"O": [0.22, 0.22]}, "contacts_from_the_film_to_the_electrode": [{"pair": "O–Pt", "per_nm2": 13.3, "shortest_and_mean_A": [2.09, 2.09]}, {"pair": "Ti–Pt", "per_nm2": 26.6, "shortest_and_mean_A": [3.01, 3.01]}], "the_film_is_reconstructed_here": "Its atoms under the outermost cations lie up to 0.5 Å from the bulk's sites.", "Bader_charge_of_the_electrode's_nearer_half_e_per_nm2": 1.2, "outermost_non-metals'_mean_Bader_charges_e": {"O": -1.1}, "search": "Of 4 structures relaxed on PET-MAD, no other was distinct and low enough to try in DFT."}}, "r²SCAN+rVV10_structure": {"formula": "Ti9O36Pb8Pt10Sr4Ru3", "cell_A": [[3.879, 0.0, 0.0], [0.0, 3.879, 0.0], [0.0, 0.0, 59.72]], "atoms_x_y_z_A": "Sr 0.00 0.00 -13.95; O 1.94 1.94 -13.90; Ru 1.94 1.94 -11.98; O 0.00 1.94 -11.91; O 1.94 0.00 -11.91; Sr 0.00 0.00 -9.95; O 1.94 1.94 -9.88; Ru 1.94 1.94 -7.91; O 0.00 1.94 -7.87; O 1.94 0.00 -7.87; Sr 0.00 0.00 -5.96; O 1.94 1.94 -5.86; Ru 1.94 1.94 -3.89; O 0.00 1.94 -3.79; O 1.94 0.00 -3.79; Sr 0.00 0.00 -2.08; O 1.94 1.94 -1.80; Ti 1.94 1.94 0.00; O 1.94 0.00 0.20; O 0.00 1.94 0.20; Pb 0.00 0.00 1.92; O 1.94 1.94 2.24; Ti 1.94 1.94 4.06; O 1.94 0.00 4.31; O 0.00 1.94 4.31; Pb 0.00 0.00 5.99; O 1.94 1.94 6.33; Ti 1.94 1.94 8.13; O 1.94 0.00 8.40; O 0.00 1.94 8.40; Pb 0.00 0.00 10.07; O 1.94 1.94 10.42; Ti 1.94 1.94 12.22; O 1.94 0.00 12.49; O 0.00 1.94 12.49; Pb 0.00 0.00 14.16; O 1.94 1.94 14.51; Ti 1.94 1.94 16.31; O 1.94 0.00 16.58; O 0.00 1.94 16.58; Pb 0.00 0.00 18.25; O 1.94 1.94 18.59; Ti 1.94 1.94 20.40; O 1.94 0.00 20.67; O 0.00 1.94 20.67; Pb 0.00 0.00 22.34; O 1.94 1.94 22.68; Ti 1.94 1.94 24.48; O 1.94 0.00 24.75; O 0.00 1.94 24.75; Pb 0.00 0.00 26.42; O 1.94 1.94 26.76; Ti 1.94 1.94 28.56; O 1.94 0.00 28.84; O 0.00 1.94 28.84; Pb 0.00 0.00 30.52; O 1.94 1.94 30.84; Ti 1.94 1.94 32.64; O 1.94 0.00 32.86; O 0.00 1.94 32.86; Pt 1.94 0.00 34.94; Pt 0.00 1.94 34.94; Pt 1.94 1.94 36.99; Pt 0.00 0.00 37.00; Pt 1.94 0.00 39.00; Pt 0.00 1.94 39.00; Pt 0.00 0.00 40.99; Pt 1.94 1.94 41.01; Pt 1.94 0.00 42.98; Pt 0.00 1.94 42.98"}}, "polarised_downwards": {"outcome": "It stays polar, with 80% of the bulk's polarisation across its middle.", "between_the_outermost_cation_planes_A": 32.6, "barriers_at_the_bottom_and_top_eV": {"HSE06's edges on r²SCAN+rVV10's line-up": {"for_electrons": [1.19], "for_holes": [1.68]}, "r²SCAN+rVV10": {"for_electrons": [-0.37, 0.67], "for_holes": [2.35, 1.31]}, "PBEsol": {"for_electrons": [-0.35, 0.52], "for_holes": [1.99, 1.11]}, "LDA": {"for_electrons": [-0.35, 0.49], "for_holes": [1.93, 1.09]}, "RPBE": {"for_electrons": [-0.35, 0.56], "for_holes": [2.07, 1.16]}, "TASK": {"for_electrons": [-0.41, 0.86], "for_holes": [2.9, 1.63]}, "PBEsol_on_a_finer_k-mesh": {"for_electrons": [-0.27, 0.55], "for_holes": [1.9, 1.09]}, "r²SCAN+rVV10_with_spin": {"for_electrons": [-0.37, 0.68], "for_holes": [2.35, 1.3]}}, "r²SCAN+rVV10_in_the_middle": {"upward_polarisation_of_its_structure_at_no_field_uC_per_cm2": -73.1, "upward_displacement_field_uC_per_cm2": -71.1, "strain_across_the_film_percent": -2.3}, "r²SCAN+rVV10_cation_planes_from_the_bottom": {"height_A": [0.0, 1.91, 4.03, 5.95, 8.09, 10.02, 12.16, 14.1, 16.24, 18.18, 20.33, 22.27, 24.42, 26.36, 28.51, 30.47, 32.6], "cations'_offset_above_their_layer's_anions_A": [-0.19, -0.3, -0.25, -0.33, -0.26, -0.34, -0.27, -0.34, -0.27, -0.34, -0.27, -0.34, -0.27, -0.34, -0.27, -0.33, -0.22], "that_offset_in_the_bulk_A": [-0.34, -0.47, -0.34, -0.47, -0.34, -0.47, -0.34, -0.47, -0.34, -0.47, -0.34, -0.47, -0.34, -0.47, -0.34, -0.47, -0.34], "states_at_the_Fermi_level_per_eV_and_cation": [0.3, 0.0049, 0.41, 0.0036, 0.19, 0.0016, 0.028, 0.00034, 0.00078, 3.8e-05, 1.6e-05, 1.1e-05, 9.7e-05, 0.00012, 0.0028, 0.0054, 0.055], "cations'_mean_Bader_charge_e": [2.27, 1.43, 2.29, 1.43, 2.3, 1.43, 2.3, 1.43, 2.3, 1.43, 2.3, 1.43, 2.3, 1.43, 2.3, 1.44, 2.23]}, "r²SCAN+rVV10_interfaces": {"bottom": {"outermost_cations_to_the_electrode's_first_plane_A": 1.94, "that_plane's_buckling_A": 0.28, "outermost_non-metals'_heights_beyond_those_cations_A": {"O": [-0.19, -0.19]}, "contacts_from_the_film_to_the_electrode": [{"pair": "Ti–O", "per_nm2": 6.6, "shortest_and_mean_A": [1.8, 1.8]}, {"pair": "O–Sr", "per_nm2": 26.6, "shortest_and_mean_A": [2.99, 2.99]}, {"pair": "Ti–Sr", "per_nm2": 26.6, "shortest_and_mean_A": [3.44, 3.44]}, {"pair": "Pb–Sr", "per_nm2": 6.6, "shortest_and_mean_A": [3.99, 3.99]}], "Bader_charge_of_the_electrode's_nearer_half_e_per_nm2": -0.13, "outermost_non-metals'_mean_Bader_charges_e": {"O": -1.29}, "search": "Of 2 structures relaxed on PET-MAD, no other was distinct and low enough to try in DFT."}, "top": {"outermost_cations_to_the_electrode's_first_plane_A": 2.31, "that_plane's_buckling_A": 0.0, "outermost_non-metals'_heights_beyond_those_cations_A": {"O": [0.22, 0.22]}, "contacts_from_the_film_to_the_electrode": [{"pair": "O–Pt", "per_nm2": 13.3, "shortest_and_mean_A": [2.09, 2.09]}, {"pair": "Ti–Pt", "per_nm2": 26.6, "shortest_and_mean_A": [3.02, 3.02]}], "Bader_charge_of_the_electrode's_nearer_half_e_per_nm2": 1.21, "outermost_non-metals'_mean_Bader_charges_e": {"O": -1.1}, "search": "Of 4 structures relaxed on PET-MAD, no other was distinct and low enough to try in DFT."}}, "r²SCAN+rVV10_structure": {"formula": "Ti9O36Pb8Sr4Ru3Pt10", "cell_A": [[3.879, 0.0, 0.0], [0.0, 3.879, 0.0], [0.0, 0.0, 59.724]], "atoms_x_y_z_A": "Sr 0.00 0.00 -13.96; O 1.94 1.94 -13.90; Ru 1.94 1.94 -11.98; O 0.00 1.94 -11.91; O 1.94 0.00 -11.91; Sr 0.00 0.00 -9.94; O 1.94 1.94 -9.87; Ru 1.94 1.94 -7.91; O 0.00 1.94 -7.87; O 1.94 0.00 -7.87; Sr 0.00 0.00 -5.95; O 1.94 1.94 -5.86; Ru 1.94 1.94 -3.89; O 0.00 1.94 -3.78; O 1.94 0.00 -3.78; Sr 0.00 0.00 -2.08; O 1.94 1.94 -1.80; Ti 1.94 1.94 0.00; O 1.94 0.00 0.19; O 0.00 1.94 0.19; Pb 0.00 0.00 1.91; O 1.94 1.94 2.21; Ti 1.94 1.94 4.03; O 1.94 0.00 4.28; O 0.00 1.94 4.28; Pb 0.00 0.00 5.95; O 1.94 1.94 6.28; Ti 1.94 1.94 8.09; O 1.94 0.00 8.35; O 0.00 1.94 8.35; Pb 0.00 0.00 10.02; O 1.94 1.94 10.36; Ti 1.94 1.94 12.16; O 1.94 0.00 12.43; O 0.00 1.94 12.43; Pb 0.00 0.00 14.10; O 1.94 1.94 14.44; Ti 1.94 1.94 16.24; O 1.94 0.00 16.51; O 0.00 1.94 16.51; Pb 0.00 0.00 18.18; O 1.94 1.94 18.53; Ti 1.94 1.94 20.33; O 1.94 0.00 20.60; O 0.00 1.94 20.60; Pb 0.00 0.00 22.27; O 1.94 1.94 22.61; Ti 1.94 1.94 24.42; O 1.94 0.00 24.69; O 0.00 1.94 24.69; Pb 0.00 0.00 26.36; O 1.94 1.94 26.70; Ti 1.94 1.94 28.51; O 1.94 0.00 28.78; O 0.00 1.94 28.78; Pb 0.00 0.00 30.47; O 1.94 1.94 30.80; Ti 1.94 1.94 32.60; O 1.94 0.00 32.82; O 0.00 1.94 32.82; Pt 1.94 0.00 34.91; Pt 0.00 1.94 34.91; Pt 1.94 1.94 36.96; Pt 0.00 0.00 36.96; Pt 1.94 0.00 38.97; Pt 0.00 1.94 38.97; Pt 0.00 0.00 40.96; Pt 1.94 1.94 40.98; Pt 1.94 0.00 42.95; Pt 0.00 1.94 42.95"}}, "notes_on_the_results": {"doubts": ["With the film polarised upwards, it didn't keep its starting state throughout. Its polarisation reversed.", "With the film polarised upwards, in r²SCAN+rVV10 a band edge at a face is past the Fermi level, so carriers have spilled into the film. ", "With the film polarised downwards, in r²SCAN+rVV10 a band edge at a face is past the Fermi level, so carriers have spilled into the film. "]}, "run_times": ["r²SCAN+rVV10 relaxation of the film's bulk crystal in VASP (5 atoms): 538 s on 32 vCPUs (AMD EPYC).", "r²SCAN+rVV10, PBEsol, LDA, RPBE, TASK band edges of the film's bulk crystal in VASP (5 atoms): 48 s on 32 vCPUs (AMD EPYC).", "r²SCAN+rVV10, HSE06 band edges of the film's bulk crystal in VASP (5 atoms): 689 s on 32 vCPUs (AMD EPYC).", "r²SCAN+rVV10 Berry phases and PBEsol optical permittivity of the film's bulk crystal in VASP (5 atoms): 880 s on 32 vCPUs (AMD EPYC).", "r²SCAN+rVV10 relaxation of an electrode's bulk crystal in VASP, 2 runs (4 to 5 atoms): 309 to 482 s each on 16 vCPUs (AMD EPYC).", "search for an interface's structure with the learned potential PET-MAD, 4 runs (28 to 35 atoms): 38 to 52 s each on 8 vCPUs (AMD EPYC, Intel Xeon).", "search for the contact between two electrodes with the learned potential PET-MAD (27 atoms): 75 s on 32 vCPUs (AMD EPYC).", "first relaxation of a capacitor with the learned potential PET-MAD, 2 runs (70 atoms): 16 to 20 s each on 8 vCPUs (AMD EPYC).", "r²SCAN+rVV10 relaxation of a capacitor in VASP, with steps from PET-MAD, 9 runs (70 atoms): 1,710 to 4,234 s each on 32 vCPUs (AMD EPYC, Intel Xeon).", "r²SCAN+rVV10 single point of a capacitor in VASP, with Bader charges by critic2, 4 runs (70 atoms): 554 to 804 s each on 32 vCPUs (AMD EPYC, Intel Xeon).", "PBEsol, LDA, RPBE single points of a capacitor in VASP, 2 runs (70 atoms): 639 s each on 32 vCPUs (AMD EPYC).", "PBEsol single point of a capacitor in VASP, 2 runs (70 atoms): 694 to 847 s each on 32 vCPUs (AMD EPYC, Intel Xeon).", "r²SCAN+rVV10 single point of a capacitor with spin in VASP, 2 runs (70 atoms): 2,598 to 2,670 s each on 32 vCPUs (AMD EPYC, Intel Xeon).", "TASK single point of a capacitor in VASP, 2 runs (70 atoms): 598 to 796 s each on 32 vCPUs (AMD EPYC).", "r²SCAN+rVV10 band edges and Berry phase of a crystal that repeats the film's middle in VASP, 2 runs (5 atoms): 103 to 112 s each on 32 vCPUs (AMD EPYC, Intel Xeon)."]}